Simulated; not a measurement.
{"formula": "Sn2IF3", "space_group": "Cmcm", "property": "phonon spectrum", "method": {"name": "harmonic phonons by finite displacements in r²SCAN", "program": "Our DFT code for the forces and phonopy 4.13 for the interpolation, with our own scripts for the force constants and sums", "known_error": "In our tests of r²SCAN, 11 of 136 crystals with a measured structure had an imaginary mode, and in 7 crystals whose lowest mode was at 20i to 73i cm⁻¹, VASP's lay within 9 cm⁻¹ of it."}, "notes": ["The force constants are from frozen waves at 6 distinct wavevectors, on a superlattice that is at least 8 Å across.", "The LO–TO splitting is from Born charges and ε∞ found by perturbation theory in our DFT code with r²SCAN.", "The optical frequencies at Γ are without the shift of the longitudinal modes.", "The zone's boundary is listed only where a wave doubles the cell.", "The dispersion's lines are in the reciprocal axes of the conventional cell, and run from Γ up to the wave that doubles the primitive cell. A point with * is interpolated, which is least sure for the lowest branches, and can make a real mode imaginary. At ζ = 0 the longitudinal modes have their shift for that direction. On a superlattice under 10 Å across, a low mode with * can be off by half or more, as one was in our test of HfVGe.", "A negative frequency is an imaginary one.", "Wavevectors q are in the reciprocal axes of the conventional cell. After ≡ comes the shortest equivalent one.", "The values leave out spin–orbit coupling.", "The remaining notes are on the crystal's structure and ground state.", "The gap of a halide in r²SCAN is typically 25 to 35% too narrow, by our tests.", "With spin–orbit coupling a gap in r²SCAN is usually too narrow, so it needn't be nearer the real one than the gap without."], "caution": "Some of these results are doubtful; see the notes after them.", "structure": {"cell": {"a": 4.311, "b": 14.168, "c": 9.055}, "sites": [["Sn", "8f", 0, 0.1416, 0.0382], ["I", "4c", 0, 0.4987, 0.25], ["F", "4c", 0, 0.2077, 0.25], ["F", "8f", 0, 0.2902, 0.5399]], "relaxed_in": "r²SCAN", "starting_structure": "a calculated one from the Materials Project"}, "values": {"has_imaginary_modes": true, "most_imaginary_frequency_cm-1": -40, "most_imaginary_at": "Γ", "highest_frequency_cm-1": 421, "optical_frequencies_at_gamma_cm-1": [-40, -26, 20, 22, 23, 46, 51, 53, 56, 58, 72, 88, 92, 104, 109, 139, 143, 156, 158, 163, 165, 181, 184, 272, 289, 302, 305, 305, 318, 322, 325, 380, 385], "highest_longitudinal_frequency_at_gamma_cm-1": 421, "frequencies_at_zone_boundary_cm-1": {"q = (1, 0, 0) ≡ (0, 1, 0)": [-33, -27, 9, 24, 28, 29, 31, 35, 43, 43, 52, 67, 67, 70, 82, 96, 103, 103, 139, 150, 156, 156, 163, 165, 182, 183, 271, 303, 303, 306, 311, 323, 324, 380, 386, 420], "q = (1, 0, 1/2) ≡ (0, 1, 1/2)": [-31, -31, 23, 23, 24, 24, 44, 44, 46, 46, 54, 54, 63, 63, 91, 91, 100, 100, 143, 143, 157, 157, 172, 172, 175, 175, 299, 299, 306, 306, 314, 314, 324, 324, 401, 401], "q = (0, 0, 1/2)": [-29, -29, 20, 20, 21, 21, 34, 34, 42, 42, 53, 53, 70, 70, 95, 95, 101, 101, 141, 141, 158, 158, 176, 176, 176, 176, 295, 295, 304, 304, 311, 311, 324, 324, 403, 403], "q = (1/2, 1/2, 0)": [41, 45, 47, 53, 54, 56, 57, 57, 62, 66, 67, 70, 96, 96, 97, 99, 127, 130, 134, 135, 155, 157, 200, 200, 228, 229, 242, 242, 300, 301, 308, 309, 339, 340, 383, 401], "q = (1/2, 1/2, 1/2)": [44, 44, 50, 50, 54, 54, 57, 57, 63, 63, 67, 67, 96, 96, 109, 109, 124, 124, 136, 136, 149, 149, 203, 203, 229, 229, 241, 241, 300, 300, 309, 309, 339, 339, 392, 392]}, "dispersion_cm-1": {"(ζ, 0, 0)": {"ζ = 0": [-26, 0, 0, 0, 20, 22, 23, 46, 51, 53, 56, 58, 67, 72, 92, 104, 109, 139, 143, 156, 158, 163, 165, 180, 181, 265, 272, 289, 302, 305, 305, 318, 322, 325, 380, 385], "ζ = 1/2*": [43, 44, 44, 52, 56, 57, 57, 58, 63, 63, 64, 73, 95, 95, 97, 99, 127, 130, 133, 135, 155, 157, 200, 201, 228, 229, 241, 242, 300, 301, 308, 309, 339, 340, 385, 399], "ζ = 5/6*": [-34, 12, 31, 33, 37, 40, 41, 52, 53, 53, 61, 70, 82, 82, 95, 105, 109, 125, 133, 135, 146, 161, 180, 185, 195, 200, 258, 295, 300, 301, 310, 324, 325, 381, 385, 386], "ζ = 1": [-33, -27, 9, 24, 28, 29, 31, 35, 43, 43, 52, 67, 67, 70, 82, 96, 103, 103, 139, 150, 156, 156, 163, 165, 182, 183, 271, 303, 303, 306, 311, 323, 324, 380, 386, 420]}, "(0, ζ, 0)": {"ζ = 0": [-40, -26, 0, 0, 0, 20, 22, 23, 46, 51, 53, 56, 72, 85, 88, 92, 104, 110, 139, 143, 156, 158, 163, 165, 181, 184, 272, 302, 305, 305, 316, 322, 325, 380, 385, 421], "ζ = 1/2*": [-33, -30, 6, 16, 21, 25, 27, 28, 41, 51, 55, 55, 69, 80, 86, 94, 103, 106, 139, 147, 156, 157, 163, 165, 181, 183, 271, 302, 304, 306, 313, 322, 325, 380, 386, 420], "ζ = 1": [-33, -27, 9, 24, 28, 29, 31, 35, 43, 43, 52, 67, 67, 70, 82, 96, 103, 103, 139, 150, 156, 156, 163, 165, 182, 183, 271, 303, 303, 306, 311, 323, 324, 380, 386, 420]}, "(0, 0, ζ)": {"ζ = 0": [-40, -26, 0, 0, 0, 20, 23, 23, 51, 53, 56, 58, 72, 74, 88, 92, 104, 109, 139, 143, 156, 158, 163, 165, 184, 191, 289, 300, 302, 305, 305, 318, 322, 325, 385, 420], "ζ = 1/4*": [-36, -27, 12, 15, 21, 22, 22, 24, 48, 51, 52, 57, 71, 72, 90, 95, 101, 106, 140, 142, 156, 161, 164, 169, 181, 186, 291, 299, 303, 305, 307, 316, 322, 325, 391, 415], "ζ = 1/2": [-29, -29, 20, 20, 21, 21, 34, 34, 42, 42, 53, 53, 70, 70, 95, 95, 101, 101, 141, 141, 158, 158, 176, 176, 176, 176, 295, 295, 304, 304, 311, 311, 324, 324, 403, 403]}}, "density_of_states": {"bin_width_cm-1": 25, "percent_of_modes": [2, 11, 18, 7, 8, 7, 6, 5, 4, 4, 2, 3, 10, 5, 0, 5, 1], "percent_imaginary": 3.1}, "mean_frequency_cm-1": null, "zero_point_energy_meV_per_atom": null, "vibrational_entropy_J_per_K_mol_atoms": null, "isochoric_heat_capacity_J_per_K_mol_atoms": null}, "ground_state": {"method": "r²SCAN", "program": "our DFT code", "energy_above_hull_meV_per_atom": 0, "magnetic_order": "none"}, "notes_on_the_results": {"notes": ["There are imaginary modes at 4 of the 6 wavevectors that were calculated. The lowest calculated mode is 40i cm⁻¹ at Γ. It has 43% of its kinetic energy on Sn, 39% on I and 18% on F, and moves the atoms mostly along a. F moves furthest. So the crystal would distort at 0 K, unless zero-point motion prevents it. Heat can make such a structure stable, which harmonic phonons can't show.", "The sums over the modes don't count as values, since they need every mode to be real. With every imaginary mode, which is 3.1% of all, taken as a real one of the same size, the sums over the zone give a mean frequency of 160 cm⁻¹, a zero-point energy of 29.8 meV per atom, and at 298 K an entropy of 40.1 and a heat capacity of 23.3 J/(K·mol of atoms)."]}, "run_times": {"this_property": ["Our DFT code, r²SCAN single point, 15 runs (12 atoms, 80 k-points): 19 to 34 s each on 4 vCPUs (AMD EPYC), summing to 7.5 min.", "Our DFT code, r²SCAN single point, 38 runs (24 atoms, 40 k-points): 15 to 33 s each on 16 vCPUs (AMD EPYC), summing to 13 min.", "Our DFT code, r²SCAN DFPT permittivity and Born charges with their ground state (12 atoms, 81 k-points, further k-points of its own for the field's response): 23 s on 16 vCPUs (AMD EPYC).", "phonopy, phonon spectrum and thermal properties from given force constants (12 atoms): 6 s on 4 vCPUs (Intel Xeon).", "phonopy, phonon density of states from given force constants (12 atoms): 2 s on 4 vCPUs (Intel Xeon).", "phonopy, phonon dispersion from given force constants (12 atoms): 1 s on 4 vCPUs (Intel Xeon).", "Together these used 4.0 vCPU-hours."]}}